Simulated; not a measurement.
{"formula": "TmMn12", "space_group": "I-4m2", "property": "electric field gradients and quadrupole couplings", "method": {"name": "r²SCAN", "program": "our DFT code", "known_error": "In our tests on 74 crystals, none a known magnet or with a U, 83 quadrupole couplings lay typically 10% from the measured ones, but small ones can be far off, and in four salts with nearly degenerate d orbitals Fe's Mössbauer splittings were mostly 1.6 to 3 times too large."}, "notes": ["The gradients are for atoms at rest. Vzz is the tensor's principal value of largest size. A coupling is the size of eQVzz/h, for the isotope's tabulated quadrupole moment Q (Stone, IAEA, INDC(NDS)-0833, 2021). A site's number counts its element's sites in the structure's order.", "The gradients are those of the magnetic state, whose order, uneven filling of the orbitals or slight distortion can give a site a gradient or an asymmetry that the structure's symmetry forbids. Where it makes a site's atoms differ, the largest is given. An NQR line leaves out the hyperfine field of that order, which would split it.", "In our tests on five metals of lanthanides with 4f in the core, each relaxed in both codes, our DFT code's and VASP's gradients at atoms other than the lanthanide and Pt differed by up to a quarter, and small ones and their asymmetries by more.", "Any hyperfine field from the 4f moments of Tm is left out.", "The remaining notes are on the crystal's structure and ground state.", "Tm is calculated as trivalent, with its 4f electrons held in the core, so their moment and levels are left out. Its PAW file is pslibrary's, regenerated with an added f projector that was set by agreement with VASP.", "A non-collinear magnetic order, of which none was calculated, may be lower.", "r²SCAN can give a metal moments that are too large, or that the real one lacks, and can choose the wrong order.", "r²SCAN's large moments on Mn made several metals' volumes over 5% too large in our tests."], "caution": "The crystal's structure or ground state is in some doubt; see the notes after the results.", "structure": {"cell": {"a": 9.02, "c": 5.023}, "sites": [["Tm", "2a", 0, 0, 0], ["Mn", "8h", 0.2465, 0.7465, 0.25], ["Mn", "8i", 0.222, 0, 0.5274], ["Mn", "8i", 0.3513, 0, 0.0354]], "relaxed_in": "r²SCAN", "starting_structure": "a calculated one from the Materials Project"}, "values": {"sites": {"Tm": {"Vzz_1e21_V_per_m2": null}, "Mn1": {"Vzz_1e21_V_per_m2": -2.57, "asymmetry": 0.46, "Vzz_axis": "at 44° to its shortest bond (to Mn)", "isotope": "55Mn", "quadrupole_coupling_size_MHz": 20.5, "highest_NQR_line_MHz": 5.92}, "Mn2": {"Vzz_1e21_V_per_m2": -3.38, "asymmetry": 0.45, "Vzz_axis": "at right angles to c", "isotope": "55Mn", "quadrupole_coupling_size_MHz": 26.9, "highest_NQR_line_MHz": 7.79}, "Mn3": {"Vzz_1e21_V_per_m2": 3.01, "asymmetry": 0.47, "Vzz_axis": "at 44° to its shortest bond (to Mn)", "isotope": "55Mn", "quadrupole_coupling_size_MHz": 24.0, "highest_NQR_line_MHz": 6.94}}}, "ground_state": {"method": "r²SCAN", "program": "our DFT code", "energy_above_hull_meV_per_atom": 18, "magnetic_order_without_4f_moments": "antiferromagnetic", "kind_of_order_is_decided_in_this_method": false}, "notes_on_the_results": {"notes": ["In 10²¹ V/m², Vzz comes out as +4.29 (asymmetry 0.00) at Tm. That isn't given as a value, since the 4f electrons are frozen as a round shell, which leaves out their own gradient.", "By Löwdin's projections, Mn1's d orbitals hold 5.67 electrons, and dxy + dx²−y² − (dxz + dyz)/2 − dz² is −0.04, with z along the axis of Vzz; Mn2's d orbitals hold 5.56 electrons, and dxy + dx²−y² − (dxz + dyz)/2 − dz² is −0.10, with z along the axis of Vzz; Mn3's d orbitals hold 5.59 electrons, and dxy + dx²−y² − (dxz + dyz)/2 − dz² is +0.01, with z along the axis of Vzz. These counts move charge from anions to cations, so they compare only between sites with like neighbours, and to about 0.03 electron. A positive imbalance makes Vzz more positive, but uneven p orbitals, which aren't counted, often outweigh it.", "The remaining notes are on the crystal's structure and ground state.", "The crystal's relaxation began in space group I4/mmm with 13 atoms in the primitive cell, and didn't keep that symmetry.", "The magnetic order is undecided, since the runs disagree on how the lowest states rank.", "Against the structure on which the magnetic orders were first compared, the lowest one's relaxation strains the crystal by up to 1.9% and shifts atoms by up to 0.18 Å."]}, "run_times": {"this_property": ["Our DFT code, r²SCAN single point with electric field gradients, 2 runs (26 atoms, spin-polarised): 48 s (128 k-points) and 85 s (250 k-points) on 16 vCPUs (AMD EPYC).", "Our DFT code, r²SCAN single point (26 atoms, 250 k-points, spin-polarised): 1.9 min on 16 vCPUs (AMD EPYC).", "Together these used 67 vCPU-minutes."]}}